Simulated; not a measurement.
{"formula": "Ca2ZnFeO6", "space_group": "R-3", "property": "magnetic ground state among collinear orders", "method": {"name": "r²SCAN+U (U = 2.5 eV on Fe)", "program": "dft", "known_error": "On oxides and halides with a U in our tests, it told rightly whether a magnet has a net moment or is an antiferromagnet in 158 of 184, missed measured ordered moments by 0.3 μB on average, and gave an order to 10 of 11 that really have none. Its competing phases and elements may have used any of our builds. Put on one zero, their energies agreed within 0.13 meV per atom in nine of ten, but about one magnetic run in fifty ended in another state."}, "notes": ["The moments are spins alone, and a site's is that within a sphere whose radius is about 0.4 of its atom's shortest bond.", "The polarisation is averaged over about 0.1 eV."], "caution": "Some of these results are doubtful; see the notes after them.", "structure": {"cell": {"a": 5.436, "c": 12.7}, "sites": [["Ca", "6c", 0, 0, 0.2514], ["Zn", "3a", 0, 0, 0], ["Fe", "3b", 0, 0, 0.5], ["O", "18f", 0.0157, 0.4368, 0.2488]], "relaxed_in": "r²SCAN+U (U = 2.5 eV on Fe)", "starting_structure": "a calculated one from the Alexandria database"}, "values": {"magnetic_order": "ferromagnetic", "kind_of_order_is_decided_in_this_method": true, "net_moment_μB_per_formula_unit": 2.0, "magnetisation_T": 0.22, "site_moments_μB": {"Zn": -0.13, "Fe": 2.94, "O": -0.18}, "spin_polarisation_at_fermi_level_percent": 96, "whole_band_gap_of_the_insulating_spin_eV": 2.3, "list_of_orders": [{"order": "parallel spins", "energy_meV_per_magnetic_atom": 0}, {"order": "spins opposed in 1/6 of the Fe–Fe pairs at 5.27 Å", "energy_meV_per_magnetic_atom": 18.4}, {"order": "spins opposed in 1/3 of the Fe–Fe pairs at 5.27 Å", "energy_meV_per_magnetic_atom": 33}, {"order": "spins opposed in 2/3 of the Fe–Fe pairs at 5.27 Å", "energy_meV_per_magnetic_atom": 40}, {"order": "spins opposed in all of the Fe–Fe pairs at 5.27 Å", "energy_meV_per_magnetic_atom": 43}]}, "ground_state": {"method": "r²SCAN+U", "program": "dft", "energy_above_hull_meV_per_atom": 119}, "notes_on_the_results": {"notes": ["By their coarse meshes of k-points, the list's energies can be several meV off.", "This is the lowest state found from 12 collinear starts. The list's distances and energies, per Fe, are from rougher runs with fewer k-points, on the structure relaxed from parallel spins. With the two compared states relaxed and with the full k-points, the best other state of short period (spins opposed in 1/3 of the pairs at 5.27 Å) lies 28 meV per Fe higher. An order that turns over less often, as with two layers up and two down, or unevenly, as with one spin in four, lies closer to parallel spins, at +11.3 meV per Fe with the full k-points, but isn't counted as the best other state. The list leaves out the state without moments, which lies at +2544.", "The electrons with a U may settle in several states, and this is the lowest that a search found in this cell.", "It is a half-metal, with its gap in the minority spin.", "The crystal comes out as a metal with its U, which suits insulators: a U favours moments, and an order of charges or orbitals that would open a gap can be missed."]}}